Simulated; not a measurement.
{"formula": "ZrOTe", "space_group": "P4/nmm", "property": "point defect", "of": {"defect": "F on Te's site"}, "method": {"name": "r²SCAN+rVV10 supercell at one k-point, searched from several starting structures in PBEsol, corrected for its size, and set against HSE06's band edges", "program": "VASP 6.6.1, with our DFT code for the band edges and the permittivity, and pydefect 0.10.1 for the correction"}, "notes": ["Charges from +1 to −1 were calculated, in a supercell of 48 atoms whose images lie 10.3 Å apart. There, at one mean-value k-point, away from Γ, VASP relaxed nine defect structures with PBEsol, and then, with r²SCAN+rVV10, the best at each charge that the defect held. A relaxation stops, often at its first step in the second functional, once it is predicted to gain under 4 meV more in the first or 8 meV in the second, and that gain is counted. One that runs out of steps may have up to 50 meV left. The size correction (after Kumagai and Oba) uses a static permittivity of 11 to 24 by axis.", "F₂ and O₂ are taken as no richer than at 1000 K and 1 bar, and all else is at 0 K.", "Only the nearest neighbours are listed, so longer bonds may be left out.", "The remaining notes are on the crystal's structure and ground state.", "With spin–orbit coupling a gap in r²SCAN+rVV10 is usually too narrow, so it needn't be nearer the real one than the gap without."], "caution": "Some of these results are doubtful; see the notes after them.", "values": {"host_band_gap_eV": 1.29, "stable_charges": [1, 0], "further_charges_may_be_stable": true, "transition_levels": [{"charges": "+1/0", "above_valence_band_eV": 1.25, "below_conduction_band_eV": 0.04, "kind": "shallow donor"}], "formation_energy_with_fermi_level_at_valence_band_top_eV": {"+1": 0.04, "0": 1.29}, "formation_energy_with_fermi_level_in_mid_gap_eV": 0.69, "growth_for_these_energies": {"favours_the_defect": "most", "chemical_potentials_from_elements_at_0_K_eV": {"F": -4.77, "Te": -0.91}, "in_equilibrium_with": ["the phases into which the crystal would decompose, in its place", "solid ZrTe₂ from the Materials Project", "solid ZrF₄ from the Materials Project", "solid Zr₅Te₈ (structure by analogy)"]}}, "structure": {"origin_choice": 2, "cell": {"a": 3.646, "c": 8.987}, "sites": [["Zr", "2c", 0.25, 0.25, 0.1334], ["O", "2a", 0.75, 0.25, 0], ["Te", "2c", 0.25, 0.25, 0.6818]], "relaxed_in": "r²SCAN+rVV10", "starting_structure": "a calculated one from the Alexandria database"}, "ground_state": {"method": "r²SCAN+rVV10", "program": "our DFT code", "energy_above_hull_meV_per_atom": 21, "magnetic_order": "none"}, "notes_on_the_results": {"notes": ["Aligned by the mean electrostatic potential, HSE06's valence-band top lies 0.21 eV below r²SCAN+rVV10's, and its conduction-band bottom 0.25 eV above r²SCAN+rVV10's, whose gap is 0.84 eV with the supercell's settings. These values leave out spin–orbit coupling, which narrows the ground state's gap by 0.23 eV. Unless it is said below, a deep level stays put while those edges move, so its depth changes by that edge's shift.", "The level (+1/0) is shallow: no deeper state of its electron was found by a search that began in PBEsol, and a hydrogen-like model with a calculated band mass of 1.1 free-electron masses binds it by roughly 0.042 eV.", "At a charge of +1, it has 2 Zr at 2.26 Å, 4 O at 2.45 to 3.19 Å and 3 Te at 3.15 to 3.63 Å, where Te had 4 Zr at 3.07 Å, 4 O at 3.39 Å and 4 Te at 3.65 Å (of which 2 Zr are now 3.28 Å away and 1 Te is now 4.09 Å away), and lies 1.1 Å off the site.", "These energies put the crystal 21 meV per atom above its competing phases of other formulas, which is within the functional's error, so it is taken as level with them, which narrows the chemical potentials' range or fixes them.", "At a charge of −1 the extra electrons spread widely from each of the search's usual starting structures that settled in PBEsol, whose conduction band lies too low. So three distorted starting structures were relaxed again at a k-point where that band lies 0.21 eV higher. None gave a settled structure with those electrons localised in the gap. A DX centre isn't ruled out.", "The remaining notes are on the crystal's structure and ground state.", "At its size, the gap in r²SCAN+rVV10 is typically 20 to 40% too narrow, by our tests, and can be under half the real one."], "on_the_method": {"known_error": "Twenty donors' levels were 0.15 eV from measured ones on average, but the seven deeper than 0.1 eV were 0.4 off and the worst 1.4; formation energies were 0.5 eV off for Schottky and Frenkel pairs, nearly all in halides, and a like calculation of neutral oxygen vacancies was 0.8 eV off."}}, "run_times": {"this_property": ["Our DFT code, r²SCAN single point, 2 runs (6 atoms): 6 s (100 k-points) and 6 s (294 k-points) on 4 vCPUs (AMD EPYC).", "Our DFT code, r²SCAN single point with band energies, 2 runs (6 atoms, 196 k-points): 7 s (bands at 17 k-points) and 11 s (bands at 123 k-points) on 4 vCPUs (AMD EPYC).", "Our DFT code, HSE06 single point with band energies (6 atoms, 128 k-points, bands at 2 k-points): 37 s on 16 vCPUs (Intel Xeon).", "Our DFT code, r²SCAN single point with band energies (6 atoms, 144 k-points, bands at 4 k-points): 7 s on 4 vCPUs (Intel Xeon).", "Our DFT code, r²SCAN DFPT Γ-point phonons, permittivity and Born charges with their ground state (6 atoms, 196 k-points, 1,176-point k-mesh for the density and further k-points of its own for the field's response): 56 s on 16 vCPUs (Intel Xeon).", "pydefect, finite-size charge corrections, 7 runs: 2 s each on 4 vCPUs, summing to 14 s.", "Its runs, timed or not, include those on the perfect crystal, and any on an element, but not those behind its hull of competing phases."]}}